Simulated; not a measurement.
{"formula": "In2TeSe2", "space_group": "I4_1md", "property": "point defect", "of": {"defect": "N on Se's site"}, "method": {"name": "r²SCAN+rVV10 supercell at one k-point, searched from several starting structures in PBEsol, corrected for its size, and set against HSE06's band edges", "program": "VASP 6.6.1, with our DFT code for the band edges and the permittivity, and pydefect 0.10.1 for the correction", "known_error": "Twenty-four acceptors' levels were 0.26 eV from measured ones on average, and mostly too deep; formation energies were 0.5 eV off for Schottky and Frenkel pairs, nearly all in halides, and a like calculation of neutral oxygen vacancies was 0.8 eV off."}, "notes": ["Charges from +1 to −1 were calculated, in a supercell of 50 atoms whose images lie 11.4 Å apart. There, at one mean-value k-point, away from Γ, VASP relaxed eight defect structures with PBEsol, and then, with r²SCAN+rVV10, the best at each charge that the defect held. A relaxation stops, often at its first step in the second functional, once it is predicted to gain under 4 meV more in the first or 8 meV in the second, and that gain is counted. One that runs out of steps may have up to 50 meV left. The size correction (after Kumagai and Oba) uses a static permittivity of 7.5 to 9.4 by axis.", "N₂ is taken as no richer than at 1000 K and 1 bar, and all else is at 0 K.", "Only the nearest neighbours are listed, so longer bonds may be left out.", "The remaining notes are on the crystal's structure and ground state.", "The gap in r²SCAN+rVV10 is typically 20 to 30% too narrow, by our tests.", "With spin–orbit coupling a gap in r²SCAN+rVV10 is usually too narrow, so it needn't be nearer the real one than the gap without."], "caution": "Some of these results are doubtful; see the notes after them.", "values": {"host_band_gap_eV": 2.2, "stable_charges": [0, -1], "transition_levels": [{"charges": "0/-1", "above_valence_band_eV": 0.86, "below_conduction_band_eV": 1.34}], "formation_energy_with_fermi_level_at_valence_band_top_eV": {"0": 3.1, "-1": 3.95}, "formation_energy_with_fermi_level_in_mid_gap_eV": 2.85, "growth_for_these_energies": {"favours_the_defect": "most", "chemical_potentials_from_elements_at_0_K_eV": {"N": -1.03, "Se": -0.7}, "in_equilibrium_with": ["the phases into which the crystal would decompose, in its place", "N₂ gas at 1000 K and 1 bar", "solid In₂Te₃ from our own calculations", "solid In₂Se₃ (structure by analogy)", "solid In₇Te₁₀ from the Materials Project"]}, "unpaired_electrons": {"0": 1, "-1": 0}, "capture_of_a_carrier": {"charge_before": 0, "captures": "electron", "zero_phonon_line_eV": 1.34, "relaxation_energy_eV": 0.57, "mean_phonon_energy_meV": 23, "huang_rhys_factor": 25.1, "classical_barrier_to_nonradiative_capture_eV": 0.26, "emission_peak_if_radiative_eV": 0.77, "emission_width_at_300_K_eV": 0.42}}, "structure": {"cell": {"a": 7.698, "c": 11.441}, "sites": [["In", "8b", 0, 0.2301, 0], ["Te", "4a", 0, 0, 0.5944], ["Se", "8b", 0, 0.2458, 0.2265]], "relaxed_in": "r²SCAN+rVV10", "starting_structure": "a calculated one, made by putting other elements into a structure from the Materials Project or the Crystallography Open Database and relaxing it with the learned potential PET-OMat"}, "ground_state": {"method": "r²SCAN+rVV10", "program": "our DFT code", "energy_above_hull_meV_per_atom": 9, "magnetic_order": "none"}, "notes_on_the_results": {"notes": ["Aligned by the mean electrostatic potential, HSE06's valence-band top lies 0.25 eV below r²SCAN+rVV10's, and its conduction-band bottom 0.20 eV above r²SCAN+rVV10's, whose gap is 1.76 eV with the supercell's settings. These values leave out spin–orbit coupling, which narrows the ground state's gap by 0.16 eV. Unless it is said below, a deep level stays put while those edges move, so its depth changes by that edge's shift.", "At a charge of −1, it has 3 In at 2.08 to 2.13 Å, where Se had 3 In at 2.59 to 2.65 Å, and lies 0.6 Å off the site. At a charge of 0, with one unpaired electron and 73% of the atoms' spin on one N, it has 3 In at 2.14 to 2.18 Å, where Se had 3 In at 2.59 to 2.65 Å, and lies 0.9 Å off the site.", "These energies put the crystal 9 meV per atom above its competing phases of other formulas, which is within the functional's error, so it is taken as level with them, which narrows the chemical potentials' range or fixes them.", "At a charge of 0 the defect can capture an electron from the conduction-band bottom, which frees 1.34 eV. The atoms then move, by 4.3 amu^½ Å in mass-weighted distance, and give 0.57 eV to phonons, so the emission peaks at 0.77 eV. Of that relaxation, 0.09 eV is the correction for the cell's size, mostly for the ions' polarisation beyond it. The motion and its forces are only those within the cell. By the forces that set off that motion, the phonons' mean energy is 23 meV, and so the Huang–Rhys factor is 25. That makes the band 0.27 eV wide at half its height in the cold, and 0.42 eV at 300 K. The two states' parabolas cross 0.26 eV up, which is the classical barrier to capture without light. Any error in HSE06's gap passes into these energies. Stiff modes rule the phonons' mean energy, so the Huang–Rhys factor is a lower bound. In our tests in GaN, this method's emission peaks were 0.15 to 0.9 eV too low.", "At a charge of +1 at least one starting structure didn't settle, or rearranged the whole cell, and is left out.", "These numbers aren't settled, and are only for information. With the Fermi level at the valence-band top, the formation energy came out at 3.88 eV at a charge of +1."]}, "run_times": {"this_property": ["Our DFT code, r²SCAN single point, 2 runs (10 atoms): 5 s (3×3×3 k-mesh) and 22 s (5×5×5 k-mesh) on 4 vCPUs.", "Our DFT code, r²SCAN single point with band energies (10 atoms, 3×3×3 k-mesh, bands at 42 k-points): 10 s on 16 vCPUs (Intel Xeon).", "Our DFT code, r²SCAN single point with band energies, 2 runs (10 atoms): 6 s (3×3×3 k-mesh, bands at 3 k-points) and 13 s (75 k-points, bands at 4 k-points) on 4 vCPUs.", "Our DFT code, HSE06 single point with band energies (10 atoms, 3×3×3 k-mesh, bands at 1 k-point): 40 s on 16 vCPUs (Intel Xeon).", "Our DFT code, r²SCAN DFPT Γ-point phonons, permittivity and Born charges with their ground state (10 atoms, 75 k-points, further k-points of its own for the field's response): 46 s on 16 vCPUs (AMD EPYC).", "pydefect, finite-size charge corrections, 10 runs: 2 to 3 s each on 4 vCPUs, summing to 26 s.", "Its runs, timed or not, include those on the perfect crystal, and any on an element, but not those behind its hull of competing phases."]}}